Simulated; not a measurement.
{"formula": "MnPdGa2", "space_group": "P4/mmm", "property": "relaxed structure and formation energy", "method": {"name": "r²SCAN", "program": "dft", "known_error": "On magnetic metals in our tests, it missed measured formation enthalpies by 0.08 eV per atom and volumes by 2% on average. Its competing phases and elements may have used any of our builds. Put on one zero, their energies agreed within 0.13 meV per atom in nine of ten, but about one magnetic run in fifty ended in another state."}, "notes": ["A learned potential took the relaxation's first steps, and DFT finished it. No distortion of lower symmetry was looked for, except any that an order of spins or orbitals brings, so the crystal may be unstable against one.", "The hull is built from a list of measured and predicted phases of these elements, in the same method. Most of those were relaxed by a learned potential and then loosely by DFT, which in a few left the potential's cell as it was.", "In our tests the cohesive energies of 22 transition metals missed by 0.4 eV per atom on average, and a compound carries its elements' errors in proportion.", "The states at the Fermi level are averaged over about 0.1 eV.", "Our list of phases has no other structure of this formula, so none was compared.", "r²SCAN can give a metal moments that are too large, or that the real one lacks, and can choose the wrong order."], "structure": {"cell": {"a": 2.888, "c": 6.876}, "sites": [["Mn", "1a", 0, 0, 0], ["Pd", "1b", 0, 0, 0.5], ["Ga", "2h", 0.5, 0.5, 0.2494]], "relaxed_in": "r²SCAN", "before_relaxation": {"source": "a calculated one from the Alexandria database", "space_group": "P4/mmm", "cell": {"a": 2.821, "c": 7.112}, "sites": [["Mn", "1a", 0, 0, 0], ["Pd", "1b", 0, 0, 0.5], ["Ga", "2h", 0.5, 0.5, 0.2409]]}}, "values": {"formation_energy_eV_per_atom": -0.382, "energy_above_hull_meV_per_atom": 64, "cohesive_energy_eV_per_atom": 3.63, "band_gap_eV": 0.0, "states_at_fermi_level_per_eV_per_atom": 0.31, "unenhanced_sommerfeld_coefficient_mJ_per_K2_per_mol_of_atoms": 0.72, "density_g_per_cm3": 8.71, "volume_Å3_per_atom": 14.34, "magnetic_order": "antiferromagnetic", "kind_of_order_is_decided_in_this_method": true, "net_moment_μB_per_formula_unit": 0.0, "dimensions_of_bonding": 3, "is_polar": false, "nearest_neighbours_Å": {"Mn–Ga": 2.67, "Pd–Ga": 2.67}, "neighbours": {"Mn": "8 Ga at 2.67 Å and 4 Mn at 2.89 Å [cuboctahedron]", "Pd": "8 Ga at 2.67 Å and 4 Pd at 2.89 Å [cuboctahedron]", "Ga": "4 Mn at 2.67 Å, 4 Pd at 2.67 Å and 4 Ga at 2.89 Å [cuboctahedron]"}, "shortest_distances_of_other_pairs_Å": {"Mn–Pd": 3.44}, "lowest_mixture_of_other_formulas": [{"formula": "MnGa", "space_group": "P4/mmm", "share_of_atoms": 0.5, "formation_energy_eV_per_atom": -0.236, "structure_is_from": "the Materials Project"}, {"formula": "PdGa", "space_group": "P2_13", "share_of_atoms": 0.5, "formation_energy_eV_per_atom": -0.656, "structure_is_from": "the Materials Project"}], "energy_above_that_mixture_meV_per_atom": 64}, "notes_on_the_results": {"notes": ["The formation energy is relative to antiferromagnetic δ-Mn (lower in r²SCAN than its usual form), fcc Pd (ferromagnetic in r²SCAN, unlike the real metal; the moments lower that metal by about 10 meV per Pd atom) and α-Ga."]}, "run_times": {"relaxation_and_ground_state": ["The learned potential PET-OMat, first guess at the structure, which DFT may not use (4 atoms): 10 s on 4 vCPUs (Intel Xeon).", "r²SCAN single point, 9 runs (spin-polarised): from 7 s (4 atoms, 720 k-points, light settings) to 26 s (8 atoms, 288 k-points, light settings) on 4 vCPUs (Intel Xeon), summing to 2.5 min.", "r²SCAN single point, 4 runs (spin-polarised): from 7 s (16 atoms, 180 k-points, light settings) to 21 s (8 atoms, 1,944 k-points) on 16 vCPUs, summing to 52 s.", "r²SCAN relaxation (4 atoms, 648 k-points, spin-polarised, 7 steps): 19 s on 4 vCPUs (Intel Xeon).", "r²SCAN relaxation, 5 runs (spin-polarised): from 14 s (8 atoms, 330 k-points, 6 steps) to 51 s (8 atoms, 1,944 k-points, 5 steps) on 16 vCPUs (Intel Xeon), summing to 2.5 min.", "r²SCAN single point with band energies (8 atoms, 1,944 k-points, bands at 198 k-points, spin-polarised): 42 s on 16 vCPUs (Intel Xeon).", "Together these used 77 vCPU-minutes."]}}